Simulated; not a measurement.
{"formula": "LaRh2Al3", "space_group": "Cmcm", "property": "plasma frequency and Fermi velocity", "method": {"name": "r²SCAN", "program": "The DFT code and BoltzTraP2 26.3.1", "known_error": "In our tests on 28 metals, its plasma frequencies missed the measured ones by 13% in the median and were mostly too high, most of all in the magnets Fe and FeSn, at 1.7 and 2.6 times the measured."}, "notes": ["BoltzTraP2 interpolated the bands from 175 irreducible k-points. The sums over the Fermi surface are at 300 K, without spin–orbit coupling. The plasma frequency is Drude's, unscreened. All electrons are taken to have one mean free path λ, which isn't calculated. Correlations that make electrons heavier are left out."], "structure": {"cell": {"a": 10.12, "b": 7.82, "c": 5.587}, "sites": [["La", "4c", 0, 0.1503, 0.25], ["Rh", "8e", 0.2977, 0, 0], ["Al", "4c", 0, 0.5559, 0.25], ["Al", "8g", 0.1926, 0.7791, 0.25]], "relaxed_in": "r²SCAN", "starting_structure": "a calculated one from the Alexandria database"}, "values": {"plasma_frequency_eV": 3.74, "rms_fermi_velocity_1e5_m_per_s": 4.69, "resistivity_times_mean_free_path_1e-16_ohm_m2": 17.3, "lowest_plasma_frequency_eV": 3.59, "highest_plasma_frequency_eV": 3.99, "resistivity_times_mean_free_path_along_best_axis_1e-16_ohm_m2": 15.6, "resistivity_times_mean_free_path_along_worst_axis_1e-16_ohm_m2": 19.8}, "ground_state": {"method": "r²SCAN", "program": "dft", "energy_above_hull_meV_per_atom": 28, "magnetic_order": "none"}, "notes_on_the_results": {"notes": ["The plasma frequency is 3.99 eV along b, 3.62 along c and 3.59 along a, with a root mean square of 3.74. On their own k-mesh, these sums have 0.45 states per eV and atom at the Fermi level.", "The resistivity times λ is 15.6 × 10⁻¹⁶ Ω m² along b, 16.9 along c and 19.8 along a, with a harmonic mean of 17.3."]}, "run_times": {"this_property": ["r²SCAN single point with band energies, 3 runs (12 atoms, 200 k-points): from 9 s (bands at 64 k-points) to 15 s (bands at 320 k-points) on 16 vCPUs (AMD EPYC), summing to 34 s.", "BoltzTraP2, band interpolation and Boltzmann transport, 2 runs (12 atoms): 4 s (7 bands, 175 irreducible k-points) and 5 s (6 bands, 64 irreducible k-points) on 4 vCPUs (AMD EPYC).", "Together these used 9.7 vCPU-minutes."]}}